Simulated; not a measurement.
{"formula": "C8H10Cl2N6Zn", "space_group": "C2/c", "property": "effective masses", "method": {"name": "r²SCAN+rVV10 without spin–orbit coupling or phonons, as the bare bands' conductivity masses, averaged over each edge's carriers at 300 K", "program": "The DFT code and BoltzTraP2 26.3.1", "known_error": "We have no test on crystals of molecules or on bands as narrow as its electrons', whose masses depend strongly on the functional, and whose real carriers often hop as small polarons."}, "notes": ["A carrier's mass is the harmonic mean over directions.", "The distance to the next band is the least at one k-point, among the states within 0.1 eV of the edge.", "Values are capped at 50 mₑ. A heavier mass is only rough, and the interpolation's noise can make it far too light.", "Coordinates of k are in the reciprocal axes of the conventional cell.", "The remaining notes are on the crystal's structure and ground state.", "In a crystal of molecules, the gap in r²SCAN+rVV10 was typically 35 to 45% narrower than by G₀W₀ in our tests."], "values": {"electron_mass_mₑ": 3.8, "electron_masses_by_direction_mₑ": {"along c": 2.4, "along b": 2.8, "normal to the bc plane": "over 50"}, "electron_density_of_states_mass_mₑ": 4.3, "effective_density_of_conduction_states_at_300_K_per_cm3": 2.2e+20, "conduction_bottom_at": "zone-boundary point k = (1, 0, 0)", "distance_to_the_next_conduction_band_eV": 0.07, "hole_mass_mₑ": 2.2, "hole_masses_by_direction_mₑ": {"along b": 1.2, "along c": 1.9, "normal to the bc plane": 18}, "hole_density_of_states_mass_mₑ": 2.6, "effective_density_of_valence_states_at_300_K_per_cm3": 1e+20, "valence_top_at": "zone-boundary point k = (1, 0, 0)", "distance_to_the_next_valence_band_eV": 0.09}, "structure": {"cell": {"a": 17.045, "b": 6.163, "c": 11.306, "beta": 98.39}, "sites": [["Zn", "4e", 0, 0.045, 0.25], ["C", "8f", 0.0798, 0.4261, 0.3738], ["C", "8f", 0.1453, 0.444, 0.9236], ["C", "8f", 0.1656, 0.1803, 0.3084], ["C", "8f", 0.2285, 0.3085, 0.3563], ["N", "8f", 0.091, 0.2429, 0.3179], ["N", "8f", 0.1347, 0.2619, 0.9841], ["N", "8f", 0.2197, 0.495, 0.4128], ["H", "8f", 0.0196, 0.4755, 0.3805], ["H", "8f", 0.0796, 0.2019, 0.9849], ["H", "8f", 0.1826, 0.1697, 0.0178], ["H", "8f", 0.1728, 0.0299, 0.2625], ["H", "8f", 0.2111, 0.2412, 0.6501], ["Cl", "8f", 0.0562, 0.1589, 0.6211]], "relaxed_in": "r²SCAN+rVV10", "starting_structure": "a measured one from the Crystallography Open Database"}, "ground_state": {"method": "r²SCAN+rVV10", "program": "dft", "energy_above_hull_meV_per_atom": 177, "magnetic_order": "none"}, "notes_on_the_results": {"notes": ["Electrons, whose edge lies at the zone-boundary point k = (1, 0, 0): 2.38 mₑ along c, 2.84 along b and 51 normal to the bc plane, with a harmonic mean of 3.79. Their density-of-states mass, with all bands and valleys, is 4.26 mₑ. At the edge's own wavevector, the next band lies 0.34 eV higher. Among the states within 0.1 eV of the edge, that vertical distance falls to about 0.07 eV.", "The remaining notes are on the crystal's structure and ground state.", "Its volume ends 6% smaller than in the measured structure from which it began. The calculation leaves out thermal and zero-point expansion."]}, "run_times": {"this_property": ["r²SCAN+rVV10 single point with band energies, 5 runs (54 atoms, 16 k-points): from 14 s (bands at 35 k-points) to 63 s (bands at 213 k-points) on 16 vCPUs (Intel Xeon), summing to 4.1 min.", "BoltzTraP2, band interpolation and Boltzmann transport (54 atoms, 7 bands, 481 irreducible k-points): 5 s on 4 vCPUs (AMD EPYC).", "Together these used 66 vCPU-minutes."]}}